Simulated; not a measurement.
{"formula": "Al2(CN2)3", "space_group": "R-3c", "property": "point defect", "of": {"defect": "Ga on Al's site"}, "method": {"name": "r²SCAN supercell at one k-point, searched from several starting structures in PBEsol, relaxed in VASP, given its energies by single points in our DFT code, corrected for its size, and set against HSE06's band edges", "program": "VASP 6.6.1 for the supercells' structures, with our DFT code for their energies, our DFT code for the band edges and the permittivity, and pydefect 0.10.1 for the correction", "known_error": "This sort of defect wasn't checked systematically, but donors' levels deeper than 0.1 eV were 0.4 eV from measured ones on average, and anion vacancies' 0.6 eV; formation energies were 0.5 eV off for Schottky and Frenkel pairs, nearly all in halides, and a like calculation of neutral oxygen vacancies was 0.8 eV off. All those tests but the oxygen vacancies' had VASP's energies for the supercells, and not our DFT code's. The cells weren't relaxed again in our DFT code, which would usually change the energies only slightly."}, "notes": ["Charges from +2 to −2 were calculated, in a supercell of 88 atoms whose images lie 10.9 Å apart. There, at one mean-value k-point, away from Γ, VASP relaxed 15 defect structures with PBEsol, and then, with r²SCAN, the best at each charge that the defect held. A relaxation stops, often at its first step in the second functional, once it is predicted to gain under 4 meV more in the first or 8 meV in the second, and that gain is counted. One that runs out of steps may have up to 50 meV left. The size correction (after Kumagai and Oba) uses a static permittivity of 5.9 to 14.1 by axis.", "An electron that might trap itself beside it wasn't sought. Only the nearest neighbours are listed, so longer bonds may be left out. HSE06 often makes so wide a gap too narrow, by a few tenths of an eV or, in the widest, by over 2 eV, so levels may lie further from one edge or both than is given, and one just inside the true gap may be missed. The edges' error also passes into the formation energies of charged states, and of those with a shallow or localised carrier.", "The remaining notes are on the crystal's structure and ground state.", "The gap in r²SCAN is typically 20 to 30% too narrow, by our tests."], "caution": "Some of these results are doubtful; see the notes after them.", "structure": {"cell": {"a": 5.429, "c": 27.472}, "sites": [["Al", "12c", 0, 0, 0.1652], ["C", "18e", 0.3137, 0, 0.25], ["N", "36f", 0.001, 0.3874, 0.54]], "relaxed_in": "r²SCAN", "starting_structure": "a calculated one from the Alexandria database"}, "values": {"host_band_gap_eV": 4.17, "stable_charges": [0], "transition_levels": [], "formation_energy_with_fermi_level_at_valence_band_top_eV": {"0": 0.57, "-1": 4.78, "-2": 9.49}, "formation_energy_with_fermi_level_in_mid_gap_eV": 0.57, "growth_for_these_energies": {"chemical_potentials_from_elements_at_0_K_eV": {"Ga": -1.31, "Al": -3.26}, "in_equilibrium_with": ["the phases into which the crystal would decompose, in its place", "solid AlN from the Materials Project", "solid GaN from the Materials Project"]}}, "ground_state": {"method": "r²SCAN", "program": "our DFT code", "energy_above_hull_meV_per_atom": 70, "magnetic_order": "none"}, "notes_on_the_results": {"notes": ["Aligned by the mean electrostatic potential, HSE06's valence-band top lies 0.54 eV below r²SCAN's, and its conduction-band bottom 0.23 eV above r²SCAN's, whose gap is 3.41 eV with the supercell's settings. Unless it is said below, a deep level stays put while those edges move, so its depth changes by that edge's shift.", "The formation energies and levels are from single points in our DFT code with r²SCAN, at the same k-point, on the structures that VASP relaxed: the perfect cell's and the defect's at charges of 0, −1 and −2, and also as the trapped hole distorts it. The elements' energies are our DFT code's too, as the chemical potentials are. The structures, the spins, the orbitals that decide which states count and the relaxation that follows a capture are VASP's. So are r²SCAN's own gap and band edges above, and the energy by which the perfect crystal traps a carrier, which therefore compares only roughly with the energies here.", "No negative state was found to be stable in the gap (though the crossing (0/−1) lies only 0.03 eV inside the conduction band).", "At a charge of 0, it has 6 N at 2.03 to 2.09 Å, where Al had 6 N at 1.98 to 2.04 Å. At a charge of +1 the defect has the localised hole. 26% of its orbital is on one N, with 45% in all on three more N nearby. The first N's bond to C, of 1.22 Å, shortens by 0.02 Å, its bond to Al, of 1.97 Å, lengthens by 0.01 Å, and its bond to Ga, of 2.09 Å, lengthens by 0.39 Å. The N moves 0.26 Å relative to those neighbours.", "By these energies the crystal can't form from N₂ at 1000 K and 1 bar (−1.03 eV for N), so, of the growths that its competing phases allow, the one that needs the least of that gas is taken, whether or not it is the best. These energies put the crystal 64 meV per atom above its competing phases of other formulas, so it is taken as level with them, which narrows the chemical potentials' range or fixes them.", "The following capture's numbers are only for information, and aren't settled, since the energy of one of its two charges isn't. At a charge of +1 the defect can capture an electron from the conduction-band bottom, which frees 3.82 eV. The atoms then move, by 2.0 amu^½ Å in mass-weighted distance, and give 0.74 eV to phonons, so the emission peaks at 3.08 eV. Of that relaxation, 0.30 eV is the correction for the cell's size, mostly for the ions' polarisation beyond it. The motion and its forces are only those within the cell. By the forces that set off that motion, the phonons' mean energy is 62 meV, and so the Huang–Rhys factor is 12. That makes the band 0.51 eV wide at half its height in the cold, and 0.55 eV at 300 K. The two states' parabolas cross 3.2 eV up, which is the classical barrier to capture without light. Any error in HSE06's gap passes into these energies.", "A hole traps itself beside it by 0.34 eV, and in the perfect crystal by perhaps 0.24 eV, both by VASP, so the defect hardly binds it, and the energy and levels at a charge of +1 aren't counted.", "These numbers aren't settled, and are only for information. With the Fermi level at the valence-band top, the formation energy came out at 0.22 eV at a charge of +1. A localised carrier's energy is from an orbital of the distorted cell without it, and moves with its band edge from r²SCAN to HSE06. Counted from the valence-band top, the runs put the level (+1/0) at 0.35 eV.", "No growth is in equilibrium with so unstable a crystal. Its own atoms' chemical potentials are on average 0.06 eV higher than those that are used, and one element's may be many times that, which would shift the formation energies, but not the levels."]}, "run_times": {"this_property": ["Our DFT code, r²SCAN single point (22 atoms, 49 k-points): 4 s on 4 vCPUs (AMD EPYC 9R45).", "Our DFT code, HSE06 single point with band energies (22 atoms, 25 k-points, bands at 2 k-points): 28 s on 16 vCPUs (AMD EPYC).", "Our DFT code, r²SCAN single point with band energies (22 atoms, 108 k-points, bands at 4 k-points): 8 s on 4 vCPUs (AMD EPYC).", "Our DFT code, r²SCAN DFPT Γ-point phonons, permittivity and Born charges with their ground state (22 atoms, 49 k-points, further k-points of its own for the field's response): 25 s on 16 vCPUs (AMD EPYC).", "pydefect, finite-size charge corrections, 19 runs: 2 to 5 s each on 4 vCPUs (AMD EPYC), summing to 42 s.", "Our DFT code, r²SCAN single point, 5 runs (88 atoms, 1 k-point): from 16 s (charged cell) to 61 s (spin-polarised, charged cell) on 4 vCPUs (Intel Xeon), summing to 2.5 min.", "Our DFT code, r²SCAN single point with band energies (22 atoms, 108 k-points, bands at 14 k-points): 18 s on 4 vCPUs (Intel Xeon).", "Its runs, timed or not, include those on the perfect crystal, and any on an element, but not those behind its hull of competing phases."]}}